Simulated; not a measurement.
{"formula": "SrMoO4", "space_group": "I4_1/a", "property": "point defect", "of": {"defect": "Cl on O's site"}, "method": {"name": "HSE06 supercell at one k-point, with the atoms held where r²SCAN left them after a search in PBEsol, and corrected for its size", "program": "VASP 6.6.1, with our DFT code for the band gap and the permittivities, and pydefect 0.10.1 for the correction", "known_error": "Twenty donors' levels were 0.13 eV from measured ones on average, but the eight deeper than 0.1 eV were 0.3 off and the worst 1.2."}, "notes": ["Charges from +1 to −1 were calculated, in a supercell of 60 atoms whose images lie 10.4 Å apart. There, at one mean-value k-point, away from Γ, VASP relaxed seven defect structures with PBEsol, and then, with r²SCAN, the best at each charge that the defect held. A relaxation stops, often at its first step in the second functional, once it is predicted to gain under 4 meV more in the first or 8 meV in the second, and that gain is counted. One that runs out of steps may have up to 50 meV left. The size correction (after Kumagai and Oba) uses a static permittivity of 7.9 to 9.9 by axis.", "Only the nearest neighbours are listed, so longer bonds may be left out.", "In such a compound of Mo, HSE06's gap may be too wide as well as too narrow, and the levels' depths err with it.", "The remaining notes are on the crystal's structure and ground state.", "In a wide-gap oxide of Ti, V, Nb, Ta, Mo or W, the gap in r²SCAN is typically 0 to 15% below the measured edge of absorption, by our tests."], "caution": "The crystal's structure or ground state is in some doubt; see the notes after the results.", "values": {"host_band_gap_eV": 5.25, "stable_charges": [1, 0], "transition_levels": [{"charges": "+1/0", "above_valence_band_eV": 3.33, "below_conduction_band_eV": 1.91}]}, "structure": {"origin_choice": 2, "cell": {"a": 5.411, "c": 11.984}, "sites": [["Sr", "4a", 0, 0.25, 0.125], ["Mo", "4b", 0, 0.25, 0.625], ["O", "16f", 0.1379, 0.0137, 0.7065]], "relaxed_in": "r²SCAN", "starting_structure": "a measured one from the Crystallography Open Database"}, "ground_state": {"method": "r²SCAN", "program": "our DFT code", "energy_above_hull_meV_per_atom": 0, "magnetic_order": "none"}, "notes_on_the_results": {"notes": ["VASP then ran HSE06 on two of the defect's structures and on the perfect cell, with the atoms held. Those are the states that were stable in r²SCAN or might become so, and the hybrid hasn't tested any other charge. The valence-band top is the perfect cell's highest level, moved by r²SCAN's step from its k-point to the true top, and the gap of 5.2 eV is HSE06's by our DFT code.", "As the Fermi level rises through the gap, the defect's charge goes from +1 to 0. (+1/0) lies 3.33 eV above the valence-band top and 1.91 eV below the conduction-band bottom. No negative state was found to be stable in the gap.", "Counting from the valence-band top, the study from r²SCAN's energies, in the same gap, has (+1/0) at 3.43 eV.", "At a charge of +1, it has 1 Mo at 2.36 Å and 2 Sr at 2.85 Å, where O had 1 Mo at 1.77 Å and 2 Sr at 2.58 to 2.61 Å, and one Mo atom has moved 0.7 Å away from the defect's site. At a charge of 0, with one unpaired electron and 79% of the atoms' spin on one Mo, it has 1 Mo at 2.41 Å and 2 Sr at 2.82 Å, where O had 1 Mo at 1.77 Å and 2 Sr at 2.58 to 2.61 Å, and one Mo atom has moved 0.8 Å away from the defect's site.", "The remaining notes are on the crystal's structure and ground state.", "Learned potentials relaxed some other structures of this formula and put them higher, and DFT didn't calculate them, so one may still be lower."]}, "run_times": {"this_property": ["Our DFT code, r²SCAN single point (12 atoms, 75 k-points): 3 s on 4 vCPUs (AMD EPYC).", "Our DFT code, HSE06 single point with band energies (12 atoms, 32 k-points, bands at 1 k-point): 15 s on 16 vCPUs (AMD EPYC).", "Our DFT code, r²SCAN single point with band energies (12 atoms, 128 k-points, bands at 4 k-points): 11 s on 4 vCPUs (AMD EPYC).", "Our DFT code, r²SCAN DFPT Γ-point phonons, permittivity and Born charges with their ground state (12 atoms, 75 k-points, 75-point k-mesh for the density and further k-points of its own for the field's response): 11 s on 16 vCPUs (AMD EPYC).", "pydefect, finite-size charge corrections, 8 runs: 2 s each on 4 vCPUs, summing to 16 s.", "Its runs, timed or not, include those on the perfect crystal, and the semilocal search for the defect's structures."]}}